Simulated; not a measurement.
{"formula": "ZnAl7", "space_group": "Fm-3m", "property": "optical response and colour of a metal", "method": {"name": "r²SCAN", "program": "dft", "known_error": "In our tests on 21 metals, its reflectance near 633 nm missed the measured one by 4 percentage points in the median, but by 19 to 28 in copper, TiN and AuAl₂, and in an earlier test by 38 in VN."}, "notes": ["The spectrum is that of independent particles, without local fields or spin–orbit coupling. The free electrons' damping isn't calculated, but taken as 0.1 eV. The transitions between bands are smeared by 0.1 eV, and their lifetimes, which would smooth peaks and dips, are left out.", "A reflectance is a flat surface's at normal incidence, and the colour is that of its mirror reflection in daylight. They and ε are means over polarisations. The film is free-standing and has that mean ε, and the sunlight is AM1.5G. The sphere is far smaller than the wavelength, and a value for a range is a mean over photon energy. The dip is the lowest clear local minimum from 390 to 750 nm, and its place is only rough.", "The lowest plasmon is taken as the first energy at which ε₁ rises through zero with an ε₂ under 2, or under 5 if that zero is sharp. The strongest peak of energy loss can lie far higher. Over 8 eV ε₁ often grazes zero, so the plasmon can be many eV wide, and another zero could have counted. Its energy hasn't been tested against measurement."], "values": {"unscreened_plasma_energy_of_free_electrons_eV": 10.15, "lowest_plasmon_eV": 15.88, "interband_onset_eV": null, "reflectance_percent": {"450 nm": 89, "550 nm": 88, "633 nm": 85, "650 nm": 83}, "permittivity_at_633_nm": {"ε1": -51, "ε2": 45}, "dip_in_reflectance": {"wavelength_nm": 700, "reflectance_percent": 77}, "interband_ε2": {"0.5 eV": 148, "0.75 eV": 93, "1 eV": 50, "1.25 eV": 25, "1.5 eV": 19, "2 eV": 39, "3 eV": 7.8, "5 eV": 1.4}, "plasmonic_quality_−ε1/ε2_at_633_nm": 1.2, "colour_CIELAB": {"L*": 95, "a*": -1, "b*": -1, "C*": 2}, "sunlight_absorbed_by_an_opaque_piece_percent": 11, "daylight_through_a_10_nm_film_percent": 7, "absorption_of_a_small_sphere_in_water_um2_per_um3": {"400 to 700 nm": 3.0, "700 to 1350 nm": 1.1}, "mean_interband_ε2_from_800_to_2500_nm": 59}, "structure": {"cell": {"a": 7.958}, "sites": [["Zn", "4a", 0, 0, 0], ["Al", "4b", 0.5, 0.5, 0.5], ["Al", "24d", 0, 0.25, 0.25]], "relaxed_in": "r²SCAN", "starting_structure": "a calculated one from the Alexandria database"}, "ground_state": {"method": "r²SCAN", "program": "dft", "energy_above_hull_meV_per_atom": 20, "magnetic_order": "none"}, "notes_on_the_results": {"notes": ["With the transitions between bands, the lowest plasmon lies at 15.88 eV, where the mean ε₁ rises through zero and ε₂, with the free electrons' part, is 0.11.", "Up to 8 eV, the mean ε₂ of the transitions between bands has a local peak of 50 at 1.9 eV. It is already over 1 at 0.3 eV, the lowest energy that is looked at, so no onset is given. A clear window, in which it stays under 1 just above the plasmon, is looked for only where the plasmon lies under 5 eV.", "Between 0.5 and 5 eV, a small sphere of it in water absorbs with its most prominent peak at 1.72 eV, where its cross-section for each volume is 3.4 μm² per μm³ and ε is −28 + 37i. By 5 eV that cross-section has risen further, to 23. The sphere's plasmon needs ε₁ near −3.5 and a small ε₂."]}, "run_times": {"this_property": ["r²SCAN single point with independent-particle optics (8 atoms, 8×8×8 k-mesh, 59 bands, k·p interpolation between the k-points): 18 s on 4 vCPUs (AMD EPYC)."]}}